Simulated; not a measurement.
{"formula": "Ba2VN3", "space_group": "Cmce", "property": "relaxed structure and formation energy", "method": {"name": "r²SCAN", "program": "dft", "known_error": "On compounds other than oxides and halides in our tests, it missed measured formation enthalpies by 0.06 eV per atom and volumes by 1.6% on average. Its competing phases and elements may have used any of our builds. Put on one zero, their energies agreed within 0.13 meV per atom in nine of ten, but about one magnetic run in fifty ended in another state."}, "notes": ["The hull is built from a list of measured and predicted phases of these elements, in the same method. Most of those were relaxed by a learned potential and then loosely by DFT, which in a few left the potential's cell as it was.", "In our tests the cohesive energies of 22 transition metals missed by 0.4 eV per atom on average, and a compound carries its elements' errors in proportion.", "A label such as Ba1 counts that element's sites, in the structure's order.", "The formation energy is relative to bcc Ba, bcc V and N₂ molecules.", "The gap in r²SCAN is typically 20 to 30% too narrow, by our tests."], "caution": "Some of these results are doubtful; see the notes after them.", "structure": {"cell": {"a": 5.885, "b": 11.576, "c": 12.997}, "sites": [["Ba", "8f", 0, 0.0557, 0.1457], ["Ba", "8f", 0, 0.1411, 0.5775], ["V", "8f", 0, 0.245, 0.3321], ["N", "8e", 0.25, 0.277, 0.25], ["N", "8f", 0, 0.0961, 0.3658], ["N", "8f", 0, 0.1665, 0.9426]], "relaxed_in": "r²SCAN", "before_relaxation": {"source": "a guess, made by putting other elements into a known structure and scaling its cell", "space_group": "C2/c", "cell": {"a": 5.977, "b": 11.503, "c": 12.896, "beta": 91.08}, "sites": [["Ba", "8f", 0.2438, 0.1135, 0.4233], ["Ba", "8f", 0.2492, 0.1975, 0.859], ["V", "8f", 0.2411, 0.4963, 0.3336], ["N", "4e", 0, 0.0074, 0.25], ["N", "4e", 0, 0.5564, 0.25], ["N", "8f", 0.1958, 0.342, 0.3709], ["N", "8f", 0.2276, 0.0897, 0.0506]]}}, "values": {"formation_energy_eV_per_atom": -1.299, "energy_above_hull_meV_per_atom": 0, "cohesive_energy_eV_per_atom": 5.15, "band_gap_eV": 1.78, "gap_is_direct": true, "least_direct_gap_eV": 1.78, "density_g_per_cm3": 5.52, "volume_Å3_per_atom": 18.45, "magnetic_order": "none", "dimensions_of_bonding": 3, "is_polar": false, "nearest_neighbours_Å": {"V–N": 1.76, "Ba–N": 2.8}, "neighbours": {"Ba1": "7 N at 2.82 to 3.25 Å [2 more N at 3.80 Å]", "Ba2": "7 N at 2.80 to 2.97 Å", "V": "4 N (1 at 1.76, 1 at 1.78 and 2 at 1.86 Å) [VN₄ tetrahedron, angles 105 to 111°]", "N1": "2 V at 1.86 Å (157° apart) and 4 Ba (2 at 2.84 and 2 at 3.25 Å)", "N2": "1 V at 1.78 Å and 5 Ba at 2.80 to 2.98 Å", "N3": "1 V at 1.76 Å and 5 Ba at 2.82 to 2.97 Å"}, "shortest_distances_of_other_pairs_Å": {"Ba–V": 3.27, "Ba–Ba": 3.62, "V–V": 3.64}, "lowest_mixture_of_other_formulas": [{"formula": "BaVN2", "space_group": "Cmce", "share_of_atoms": 0.5, "formation_energy_eV_per_atom": -1.288, "structure_is_from": "the Materials Project"}, {"formula": "Ba4VN4", "space_group": "P-1", "share_of_atoms": 0.375, "formation_energy_eV_per_atom": -1.036, "structure_is_from": "the Materials Project"}, {"formula": "BaN2", "space_group": "C2/c", "share_of_atoms": 0.125, "formation_energy_eV_per_atom": -0.68, "structure_is_from": "the Materials Project"}], "energy_above_that_mixture_meV_per_atom": -181}, "notes_on_the_results": {"notes": ["DFT reaches this structure both by itself and after a learned potential has taken the relaxation's first steps. No distortion of lower symmetry was looked for, except any that an order of spins or orbitals brings, so the crystal may be unstable against one.", "The crystal's relaxation began in space group C2/c with 24 atoms in the primitive cell, and ended within 0.03 Å of the higher symmetry of space group Cmce.", "Through its 7 N, Ba1 shares faces with 3 Ba and 1 V, edges with 5 Ba and 2 V, and corners with 7 Ba and 2 V. Through its 7 N, Ba2 shares a face with 1 Ba, edges with 7 Ba and 4 V, and corners with 9 Ba and 1 V. Through its 4 N, V shares a face with 1 Ba, edges with 6 Ba, and corners with 3 Ba and 2 V (V–N–V 157°).", "Learned potentials relaxed some other structures of this formula and put them higher, and DFT didn't calculate them, so one may still be lower. The nearest is in space group Cmcm, and is estimated to lie about 55 meV per atom higher.", "The relaxed crystal is itself among the listed phases, one from the Materials Project, and the Materials Project or the COD lists a sample in that entry's space group, which needn't be the relaxed crystal's.", "No moments survive from a start with parallel spins.", "The band gap is direct, at Γ."]}, "run_times": {"relaxation_and_ground_state": ["The learned potential PET-OMat, first guess at the structure, which DFT may not use (24 atoms): 11 s on 4 vCPUs (AMD EPYC).", "r²SCAN single point, 2 runs (24 atoms, 24 k-points, spin-polarised): 12 s each on 16 vCPUs (AMD EPYC).", "r²SCAN relaxation, 4 runs (24 atoms): from 11 s (24 k-points, 6 steps) to 17 s (120 k-points, 2 steps) on 16 vCPUs (AMD EPYC), summing to 52 s.", "r²SCAN single point with band energies (24 atoms, 24 k-points, bands at 80 k-points): 24 s on 16 vCPUs (AMD EPYC).", "r²SCAN single point with band energies (24 atoms, 24 k-points, bands at 5 k-points): 15 s on 4 vCPUs (AMD EPYC).", "Together these used 28 vCPU-minutes."]}}